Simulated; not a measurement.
{"subject": "Segregation of Cl in place of W to the coincidence interface of tetragonal WSi2(110) with Ta-terminated WC-type TaN(0001)", "series": ["Guests in place of W at the coincidence interface of tetragonal WSi2(110) with Ta-terminated WC-type TaN(0001), in which the guest changes", "Cl in place of W at the interfaces of WSi2 (C11b), in which the other material or the faces that meet changes"], "method": "Plane-wave PAW r²SCAN, at a cutoff of 510 eV, with no spin–orbit coupling, zero-point energy or entropy. The periodic cell has 135 sites and one guest for every 0.71 nm² of the interface, 9.0 Å from its images. Its size is fixed, and its second interface, whose atoms are held, is 13.7 Å away across the WSi2. The learned potential PET-MAD proposed forms at the interface from 45 starts. r²SCAN relaxed 3 of those forms, mostly the likeliest to be lowest. The perfect crystal, in a cell of 81 sites, was searched likewise. Throughout, the perfect crystal included, the guest replaces one W atom. It may prefer another sort of site, which isn't compared here. A guest beside a vacancy wasn't tried, and a large one may lie lower there. Nor was it tried on the sites of the TaN or inside that, where it may lie lower. Relaxations ran to 0.015 eV/Å, looser than the program's default, on 6 k-points with a Gaussian smearing of 0.25 eV. Each energy is a single point on 34 k-points, at a smearing of 0.15 eV, with a search for lower electronic states, extrapolated to no smearing. In those the program solves a few k-points and interpolates to the rest, which isn't its default, and the search's trials take a coarser mesh. The other cells' meshes are about as dense. The other methods are such single points on r²SCAN's lowest structures, scaled to their own volume of WSi2: PBEsol (480 eV, lengths × 0.9988) and RPBE (480 eV, lengths × 1.011). Neighbours are an element's atoms up to 1.25 times as far as its nearest. A segregation energy is a form's energy less that of the guest's lowest form in the perfect crystal, so a negative one means that the interface binds it. The perfect crystal's lowest form was also relaxed in r²SCAN in a cell of 432 sites. That changes its lowest energy by -0.03 eV in r²SCAN, -0.02 eV in PBEsol and -0.02 eV in RPBE, and the segregation energies count from there. Whether the guest would dissolve or precipitate isn't tested.", "known_errors": "In our tests on 6 cases at interfaces, twice the area moved the lowest segregation energy by 0.04 eV on average (8% of the mean size, and at most 0.11 eV), and the change in the work of separation by 0.07 eV on average (8% of the mean size, and at most 0.18 eV). Harder searches on other potentials found a form over 0.05 eV lower, in the bulk or at the interface, in none of 20 random cases, and on the faces in 4 of 20. None of those tests had a compound wire or SiO2. In MoSi2 and WSi2 a defect's energy can converge slowly with the cell's size. So a weak binding's sign may differ at a lower coverage. ", "lab_check": "Too few measurements could be compared to pass or fail our segregation energies at interfaces. Against the only one, a loosely measured enthalpy at Al's interface with Al₂O₃, r²SCAN bound the guest too weakly, by 57% of the measured size.", "clean_interface": {"method": "r²SCAN", "surface_cells_of_wire_and_partner": [4, 9], "angle_between_their_shortest_lattice_vectors_deg": 0.2, "wire_strain_percent": 0, "partner_principal_strains_percent": [3.1, 2.3], "wire_thickness_A": 13.7, "partner_thickness_A": 11.0, "wire_atoms_in_a_full_layer": 12, "wire_atoms_added_at_the_interface": 0, "wires_outer_layers": [{"atoms": 12, "spacing_from_the_partners_first_layer_A": 2.37}], "pairs_across_the_interface": {"Si-N": {"shortest_A": 3.71}, "Si-Ta": {"shortest_A": 2.53, "within_3.37_A": {"pairs_per_nm2": 26.8, "mean_A": 2.85}}, "W-N": {"shortest_A": 3.86}, "W-Ta": {"shortest_A": 2.58, "within_3.98_A": {"pairs_per_nm2": 24.0, "mean_A": 3.27}}}, "work_of_separation_J_m2": 4.76, "work_of_parting_one_layer_within_the_wire_J_m2": 4.04, "found_by": "learned potentials' searches over translations and the number of the wire's formula units, with the lowest forms relaxed in r²SCAN. The orientation and termination were chosen, and the interface was kept sharp."}, "in_the_perfect_crystal": [{"form": "in place of W", "r²SCAN": {"site_without_the_guest": {"neighbours": "10 Si at a mean 2.61 Å and 4 W at a mean 3.21 Å", "Voronoi_volume_A3": 13.4}, "guest_off_that_site_A": 0.89, "guest_to_neighbours_A": {"Si": [2.07, 2.45, 2.45, 2.45, 2.45]}, "guest_Voronoi_volume_A3": 14.2, "largest_move_of_the_host_A": 0.34, "guest_Bader_charge_e": -1.07}}], "at_the_interface": [{"form": "in place of W, 1.1 Å from the plane (the roomiest site)", "such_places_per_nm2": 1.41, "r²SCAN": {"site_without_the_guest": {"neighbours": "8 Si at a mean 2.63 Å, 1 Ta at a mean 2.58 Å and 2 W at a mean 3.19 Å", "Voronoi_volume_A3": 14.4}, "guest_off_that_site_A": 1.0, "guest_to_neighbours_A": {"Si": [2.39, 2.42, 2.59, 2.83, 2.93, 2.95], "Ta": [2.43], "W": [3.21, 3.58, 3.8, 3.94]}, "guest_Voronoi_volume_A3": 15.8, "largest_move_of_the_host_A": 0.6, "guest_Bader_charge_e": -0.9, "segregation_energy_eV": -3.25}}, {"form": "in place of W, 0.4 Å from the plane", "such_places_per_nm2": 1.41, "r²SCAN": {"site_without_the_guest": {"neighbours": "8 Si at a mean 2.61 Å, 2 Ta at a mean 2.86 Å and 2 W at a mean 3.21 Å", "Voronoi_volume_A3": 14.3}, "guest_off_that_site_A": 1.12, "guest_to_neighbours_A": {"Ta": [2.31, 2.36, 2.52], "Si": [2.45, 2.59, 2.9, 3.03], "N": [3.0]}, "guest_Voronoi_volume_A3": 15.4, "largest_move_of_the_host_A": 0.39, "guest_Bader_charge_e": -0.88, "segregation_energy_eV": -2.27}}, {"form": "in place of W, 0.4 Å from the plane", "such_places_per_nm2": 1.41, "r²SCAN": {"site_without_the_guest": {"neighbours": "8 Si at a mean 2.62 Å, 3 Ta at a mean 3.01 Å and 2 W at a mean 3.21 Å", "Voronoi_volume_A3": 14.3}, "guest_off_that_site_A": 1.01, "guest_to_neighbours_A": {"Ta": [2.35, 2.37, 2.44], "Si": [2.67, 2.69, 2.73, 3.0, 3.07, 3.16, 3.21], "N": [2.99]}, "guest_Voronoi_volume_A3": 15.2, "largest_move_of_the_host_A": 0.34, "guest_Bader_charge_e": -0.85, "segregation_energy_eV": -2.1}}], "lowest_form": {"segregation_energy_eV": {"r²SCAN": -3.25, "PBEsol": -3.02, "RPBE": -2.99}, "agreement": "The methods agree on the sign. In r²SCAN, PBEsol and RPBE the interface binds the guest. They span 0.26 eV, or 8% of the largest."}, "cohesion": {"method": "The cell is parted between its two materials by 13 Å of vacuum, with a dipole correction, and relaxed. The change in the work of separation is the guest's energy on the faces less that in its lowest form at the interface (Rice and Wang's measure), so a positive one strengthens it and a negative one embrittles it. This is ideal brittle parting, with no plasticity, and it matters only as far as the guest gathers there. r²SCAN relaxed 3 of the potential's forms on the faces. The two materials stay joined at the cell's second interface.", "lab_check": "This sort missed its lab check, of the sign of a guest's effect on adhesion. With the guest in the lowest form that counted on either face, r²SCAN (in some cases r²SCAN+rVV10) had the right sign in 12 of 13 cases where it lowers a measured adhesion, and in 6 of 11 where it raises one (3 of 11 before we found values on oxides' faces unsound, and stopped counting them). With the guest kept on the wire's face those were 9 of 13 and 9 of 11. Most of the measurements are loose, and a bare face can be far more reactive than a real one.", "doubts": ["Some of these results are doubtful; see the notes after them."], "with_the_guest_on_the_face_of_the_wire": {"form": "1.7 Å beyond the outermost plane of the face of WSi2, with one W site left empty 2.5 Å away", "r²SCAN": {"site_without_the_guest": {"neighbours": "8 Si at a mean 2.58 Å and 2 W at a mean 3.15 Å"}, "guest_off_that_site_A": 2.51, "guest_to_neighbours_A": {"Si": [2.36, 2.37]}, "largest_move_of_the_host_A": 0.29, "guest_Bader_charge_e": -0.73, "change_in_work_function_eV": 0.08, "segregation_energy_eV": -6.91}, "change_in_work_of_separation_eV_per_guest": {"r²SCAN": -3.67, "PBEsol": -3.22, "RPBE": -3.5}, "at_this_coverage": {"r²SCAN": {"J_m2": -0.83, "percent_of_the_clean_work": -17.4}}, "agreement": "The methods agree on the sign. In r²SCAN, PBEsol and RPBE it lowers the work of this parting, which isn't the easiest. They span 0.45 eV, or 12% of the largest."}, "with_the_guest_on_the_face_of_the_other_material": {"form": "1.8 Å beyond the outermost plane of the face of TaN, with one W site left empty on the other face", "r²SCAN": {"site_without_the_guest": {"neighbours": "8 Si at a mean 2.58 Å and 2 W at a mean 3.15 Å"}, "guest_to_neighbours_A": {"Ta": [2.53, 2.53, 2.54], "N": [3.18]}, "largest_move_of_the_host_A": 0.09, "guest_Bader_charge_e": -0.71, "change_in_work_function_eV": -0.24, "segregation_energy_eV": -8.93}, "change_in_work_of_separation_eV_per_guest": {"r²SCAN": -5.68, "PBEsol": -5.26, "RPBE": -5.26}, "at_this_coverage": {"r²SCAN": {"J_m2": -1.28, "percent_of_the_clean_work": -27.0}}, "agreement": "The methods agree on the sign. In r²SCAN, PBEsol and RPBE it lowers the work of separation of the interface. They span 0.42 eV, or 7% of the largest."}, "notes_on_the_results": {"doubts": ["In r²SCAN, on the faces, the cell without the guest is magnetic, which may be an artefact.", "The clean WSi2 parts more easily within itself, so this isn't where the joint would break, and its own atoms may also gain by staying on the other face."]}}, "structure": {"about": "The lowest form at the interface, relaxed in r²SCAN, in Å, from the guest outwards. The interface is normal to z.", "cell": [[9.029, 0.0, 0.0], [4.46, 7.851, 0.0], [-0.123, 0.212, 24.719]], "atoms": "Cl 0.00 0.00 0.00; Si -2.17 -0.95 0.33; Si 0.41 -2.35 0.39; Ta 0.36 0.46 2.36; Si -0.64 0.03 -2.51; Si -1.94 2.07 0.11; Si 1.53 1.28 -2.14; Si 2.84 -0.79 0.11; W 1.62 -1.29 -2.45; Si 0.32 3.27 0.04; Si 2.71 1.89 0.07; Ta -1.15 -2.13 2.45; Si -0.65 -2.56 -2.27; W -0.70 2.63 -2.33; Ta -2.63 0.53 2.38; Ta 1.95 -2.08 2.39; W -1.79 -3.35 -0.07; Si -2.91 1.29 -2.31; W -2.90 -1.29 -2.35; Ta -1.08 3.09 2.35; N 0.39 -1.26 3.83; Ta 3.32 0.49 2.33; W -4.04 0.63 -0.07; N -1.12 1.35 3.81; W 2.65 -3.26 -0.13; Ta 1.79 3.07 2.31; N 1.85 1.34 3.80; Si 3.84 0.02 -2.34; Si -4.14 -2.09 -0.36; W 0.44 0.70 -4.67; N -2.63 -1.25 3.81; Si 1.60 -3.89 -2.40; Si 0.47 -1.93 -4.62; Si -1.81 -0.62 -4.65; Ta -4.09 -2.09 2.21; W 3.78 2.61 -2.35; Ta 0.38 0.48 5.22; N 3.42 -1.24 3.80; Si -1.81 2.00 -4.62; Si 2.70 -0.61 -4.61; Si -2.90 -3.94 -2.35; N -1.10 -3.89 3.78; Si 0.42 3.29 -4.61; Si 2.69 1.99 -4.61; N 1.91 -3.87 3.76; Ta -1.11 -2.14 5.24; Ta -2.63 0.48 5.21; Si 4.95 3.20 -0.31; W -1.79 -3.24 -4.61; Ta 1.90 -2.14 5.21; Ta -1.14 3.10 5.18; Ta 4.84 3.10 2.24; W -4.07 0.69 -4.62; Ta 3.39 0.48 5.20; Si -5.20 -2.61 -2.44; N 4.89 1.36 3.77; Ta 1.87 3.09 5.19; Si -4.03 -1.92 -4.62; N -4.09 -3.87 3.78; N 0.39 -1.28 6.65; N -1.13 1.34 6.63; Si -0.67 0.07 -6.89; Ta -4.12 -2.14 5.18; N 1.89 1.34 6.64; W 1.59 -1.26 -6.88; Si 1.55 1.37 -6.91; N -2.62 -1.28 6.64; Si -0.68 -2.57 -6.88; W -0.70 2.68 -6.90; Si 4.92 3.29 -4.61; N 3.41 -1.28 6.63; W -2.94 -1.25 -6.89; Si -2.95 1.37 -6.88; N 0.36 3.96 6.62; Ta 4.87 3.09 5.17; Si 3.85 0.07 -6.88; Si 1.61 -3.87 -6.90; Ta 0.38 0.45 8.08; W 3.81 2.68 -6.89; N 4.89 1.34 6.63; Si -2.91 -3.87 -6.86; N 3.36 3.95 6.63; Ta -1.11 -2.16 8.09; W -6.30 -3.25 -4.63; Ta -2.62 0.45 8.06; Ta 1.90 -2.16 8.05; Ta -1.15 3.07 8.03; Ta 3.40 0.45 8.08; Ta 1.87 3.07 8.07; Si -5.19 -2.57 -6.90; W 0.44 0.72 -9.15; Si 0.47 -1.88 -9.10; Ta -4.11 -2.17 8.06; Si -1.82 -0.57 -9.16; Si 2.68 -0.59 -9.10; Si -1.82 2.05 -9.20; N 0.40 -1.30 9.50; N -1.12 1.32 9.46; N 1.90 1.32 9.48; Si 2.68 2.05 -9.17; Si 0.42 3.35 -9.17; W -1.81 -3.19 -9.13; Ta 4.87 3.07 8.03; N -2.62 -1.30 9.51; N 6.37 3.95 6.61; W 2.73 -3.20 -9.17; N 3.43 -1.31 9.47; Si -4.07 -1.88 -9.16; N 0.35 3.91 9.46; W 4.96 0.75 -9.15; N 4.90 1.30 9.46; N 3.36 3.91 9.50; Si 4.94 3.35 -9.18; Ta 0.42 0.52 10.93; Ta -2.57 0.41 10.91; Ta 1.94 -2.15 10.88; Ta -1.09 -2.22 11.01; Ta -1.26 3.13 10.82; Si -0.72 0.05 -11.48; Si -0.63 -2.52 -11.20; Ta 1.83 2.98 10.96; Ta 3.45 0.44 11.01; W 1.53 -1.22 -11.38; Si 1.61 1.33 -11.50; W -0.59 2.66 -11.39; Si 3.79 0.08 -11.19; W -2.99 -1.18 -11.40; Ta -4.10 -2.23 10.93; N 6.33 3.95 9.39; Si -3.00 1.47 -11.54; Ta 4.87 3.03 10.85; W 3.79 2.75 -11.41; Si 1.64 -3.85 -11.64; Si -2.89 -3.73 -11.49; Si -5.28 -2.48 -11.51"}, "run_times": ["relaxations with the learned potential PET-MAD, which propose the guest's sites, 3 runs (81 to 135 atoms): 68 to 219 s each on 16 vCPUs (AMD EPYC, Intel Xeon).", "r²SCAN relaxation, 10 runs (81 to 135 atoms): 34 to 2,531 s each on 8 vCPUs (AMD EPYC, Intel Xeon).", "r²SCAN single point, with a search for lower electronic states, in the DFT code, 4 runs (81 atoms): 243 to 464 s each on 8 vCPUs (AMD EPYC, Intel Xeon).", "PBEsol stresses of the perfect crystal, for its lattice, in the DFT code (3 atoms): 22 s on 16 vCPUs (AMD EPYC).", "PBEsol single point, with a search for lower electronic states, in the DFT code, 4 runs (81 atoms): 107 to 461 s each on 8 vCPUs (AMD EPYC, Intel Xeon).", "RPBE stresses of the perfect crystal, for its lattice, in the DFT code (3 atoms): 25 s on 16 vCPUs (AMD EPYC).", "RPBE single point, with a search for lower electronic states, in the DFT code, 4 runs (81 atoms): 99 to 339 s each on 8 vCPUs (AMD EPYC, Intel Xeon).", "r²SCAN single point, with a search for lower electronic states, in the DFT code, 4 runs (135 atoms): 721 to 1,913 s each on 16 vCPUs (AMD EPYC, Intel Xeon).", "PBEsol single point, with a search for lower electronic states, in the DFT code (135 atoms): 373 s on 16 vCPUs (AMD EPYC).", "PBEsol single point, with a search for lower electronic states, in the DFT code, 2 runs (135 atoms): 25 to 65 s each on one H200.", "RPBE single point, with a search for lower electronic states, in the DFT code (135 atoms): 355 s on 16 vCPUs (AMD EPYC).", "RPBE single point, with a search for lower electronic states, in the DFT code, 2 runs (135 atoms): 36 to 62 s each on one H200.", "r²SCAN relaxation, in which at least one calculation stopped for want of memory, 4 runs: 343 to 1,069 s each on 8 vCPUs (AMD EPYC, Intel Xeon).", "r²SCAN relaxation (135 atoms): 15 s on one H200.", "r²SCAN relaxation (135 atoms): 381 s on 16 vCPUs (Intel Xeon).", "r²SCAN relaxation, 3 runs (135 to 432 atoms): 16 to 21 s each on one H100.", "r²SCAN single point, with a search for lower electronic states, in the DFT code (135 atoms): 140 s on one H200.", "r²SCAN single point, with a search for lower electronic states, in the DFT code, 4 runs (135 to 432 atoms): 55 to 200 s each on one H100.", "PBEsol single point, with a search for lower electronic states, in the DFT code, 4 runs (135 to 432 atoms): 23 to 65 s each on one H100.", "RPBE single point, with a search for lower electronic states, in the DFT code, 4 runs (135 to 432 atoms): 25 to 95 s each on one H100."]}